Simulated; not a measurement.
{"formula": "PbMn2SnO8", "space_group": "Cmmm", "property": "phonon spectrum", "method": {"name": "harmonic phonons by finite displacements in r²SCAN+U", "program": "The DFT code for the forces and phonopy 4.13 for the interpolation, with our own scripts for the force constants and sums", "known_error": "In our tests of r²SCAN on magnetic insulators, mostly with a U, the highest optical frequency at Γ, without any longitudinal shift, was typically 1% from the measured one and at worst 35% (17 crystals), and the entropy, which lacks the spins' part, up to 22% too low (4)."}, "notes": ["The force constants are from frozen waves at 8 distinct wavevectors, on a superlattice that is at least 9 Å across.", "Its magnetic state has less symmetry than its space group, as has any distortion that comes with it, which can split modes, and where it makes two kinds of one named point, the softer is listed.", "The LO–TO splitting is from Born charges and ε∞ found by perturbation theory with PBEsol+U, on the crystal as relaxed in PBEsol+U, with a U of 3.9 eV on Mn, so the longitudinal modes and the highest frequency are less sure than the rest.", "On a superlattice under 10 Å across the displacements may be off by 5% or more, since it has few of the long waves on which they rest.", "The sums over the modes are given whether or not the crystal survives to each temperature, and leave out anharmonicity, thermal expansion and the spins' part.", "An instability between the calculated wavevectors could be missed, as could a weak one to a uniform strain.", "The Debye temperature is that of a Debye spectrum with the same mean frequency, and can lie far from the usual one, which rests on the sound waves.", "The dispersion's lines are in the reciprocal axes of the conventional cell, and run from Γ up to the wave that doubles the primitive cell. A point with * is interpolated, which is least sure for the lowest branches, and can make a real mode imaginary. At ζ = 0 the longitudinal modes have their shift for that direction. On a superlattice under 10 Å across, a low mode with * can be off by half or more, as one was in our test of HfVGe. The moments make some equivalent directions unlike. Each line is only one of those, and its indices don't say which.", "Wavevectors q are in the reciprocal axes of the conventional cell.", "The vibrations are calculated without spin–orbit coupling, which can shift them with such heavy atoms.", "The remaining notes are on the crystal's structure and ground state.", "In our tests on oxides, the gap in r²SCAN with a U missed measured ones by 0.5 eV on average, and was about as often too wide as too narrow.", "r²SCAN+U can choose the wrong magnetic order, or give one to a crystal that really has none."], "values": {"has_imaginary_modes": false, "highest_frequency_cm-1": 772, "optical_frequencies_at_gamma_cm-1": [76, 92, 119, 173, 207, 215, 242, 247, 263, 282, 282, 292, 308, 322, 364, 368, 390, 400, 405, 446, 486, 513, 526, 531, 555, 564, 583, 592, 604, 626, 663, 719, 751], "frequencies_at_zone_boundary_cm-1": {"q = (1, 0, 0)": [59, 86, 92, 96, 144, 153, 174, 178, 203, 240, 250, 258, 263, 282, 283, 297, 314, 338, 398, 400, 430, 441, 460, 462, 488, 522, 534, 544, 549, 554, 588, 610, 667, 702, 730, 757], "q = (0, 0, 1/2)": [74, 75, 89, 106, 165, 166, 171, 205, 215, 217, 218, 254, 272, 275, 292, 299, 323, 359, 361, 370, 417, 429, 524, 536, 537, 539, 546, 549, 554, 590, 603, 606, 647, 673, 731, 742], "q = (1, 0, 1/2)": [83, 94, 127, 127, 178, 181, 196, 197, 210, 221, 234, 242, 261, 284, 289, 297, 316, 319, 384, 392, 432, 449, 450, 453, 531, 534, 547, 555, 556, 559, 563, 591, 677, 686, 742, 746], "q = (1/2, 1/2, 0)": [85, 102, 110, 135, 143, 176, 182, 185, 187, 226, 228, 230, 263, 277, 278, 293, 344, 361, 395, 398, 401, 424, 447, 468, 486, 521, 547, 557, 598, 615, 637, 648, 648, 694, 734, 752], "q = (1/2, 1/2, 1/2)": [106, 114, 138, 142, 158, 162, 168, 182, 189, 191, 270, 274, 280, 288, 289, 292, 292, 324, 370, 376, 422, 431, 475, 481, 495, 515, 562, 576, 599, 604, 634, 642, 692, 692, 707, 732]}, "dispersion_cm-1": {"(ζ, 0, 0)": {"ζ = 0": [0, 0, 0, 79, 92, 119, 173, 207, 215, 242, 261, 263, 282, 285, 292, 308, 322, 364, 368, 390, 405, 420, 446, 486, 513, 526, 531, 564, 583, 592, 596, 626, 663, 719, 747, 751], "ζ = 1/2*": [68, 88, 96, 114, 146, 161, 178, 188, 217, 220, 221, 223, 264, 276, 279, 309, 346, 369, 385, 393, 413, 428, 452, 466, 520, 522, 547, 558, 585, 604, 628, 648, 664, 693, 724, 772], "ζ = 1": [59, 86, 92, 96, 144, 153, 174, 178, 203, 240, 250, 258, 263, 282, 283, 297, 314, 338, 398, 400, 430, 441, 460, 462, 488, 522, 534, 544, 549, 554, 588, 610, 667, 702, 730, 757]}, "(0, ζ, 0)": {"ζ = 0": [0, 0, 0, 76, 92, 120, 173, 215, 242, 247, 263, 275, 282, 282, 292, 311, 322, 364, 368, 390, 400, 405, 446, 486, 513, 526, 531, 555, 564, 592, 604, 626, 648, 663, 719, 751], "ζ = 1/2*": [46, 66, 76, 118, 138, 156, 171, 197, 221, 237, 246, 263, 274, 277, 287, 291, 330, 332, 390, 398, 414, 419, 445, 487, 491, 495, 533, 552, 559, 581, 607, 614, 642, 698, 726, 761], "ζ = 1": [59, 86, 92, 96, 144, 153, 174, 178, 203, 240, 250, 258, 263, 282, 283, 297, 314, 338, 398, 400, 430, 441, 460, 462, 488, 522, 534, 544, 549, 554, 588, 610, 667, 702, 730, 757]}, "(0, 0, ζ)": {"ζ = 0": [0, 0, 0, 76, 92, 119, 174, 207, 215, 242, 247, 263, 282, 282, 292, 308, 322, 364, 368, 400, 405, 446, 486, 510, 526, 531, 534, 555, 583, 592, 604, 613, 626, 663, 721, 751], "ζ = 1/4*": [44, 52, 89, 100, 108, 117, 202, 208, 214, 221, 235, 264, 264, 276, 305, 309, 331, 340, 364, 389, 406, 441, 504, 525, 532, 535, 537, 551, 572, 597, 598, 609, 637, 668, 725, 748], "ζ = 1/2": [74, 75, 89, 106, 165, 166, 171, 205, 215, 217, 218, 254, 272, 275, 292, 299, 323, 359, 361, 370, 417, 429, 524, 536, 537, 539, 546, 549, 554, 590, 603, 606, 647, 673, 731, 742]}}, "density_of_states": {"bin_width_cm-1": 40, "percent_of_modes": [0, 2, 7, 5, 8, 7, 8, 8, 4, 5, 6, 4, 5, 7, 6, 5, 4, 3, 4, 0]}, "mean_frequency_cm-1": 381, "mean_frequency_by_element_cm-1": {"Pb": 143, "Mn": 316, "Sn": 207, "O": 449}, "debye_temperature_of_the_mean_frequency_K": 731, "widest_gap_cm-1": 0, "zero_point_energy_meV_per_atom": 70.9, "vibrational_free_energy_meV_per_atom": {"50 K": 71, "100 K": 70, "200 K": 62, "298 K": 47, "600 K": -33, "1000 K": -194}, "vibrational_entropy_J_per_K_mol_atoms": {"50 K": 0.9, "100 K": 3.9, "200 K": 11.1, "298 K": 17.7, "600 K": 32.4, "1000 K": 44.5}, "isochoric_heat_capacity_J_per_K_mol_atoms": {"50 K": 2.3, "100 K": 6.8, "200 K": 14.3, "298 K": 18.5, "600 K": 22.9, "1000 K": 24.2}, "isochoric_specific_heat_at_298_K_J_per_g_K": 0.394, "mean_on_site_force_constant_N_per_m": {"Pb": 381, "Mn": 373, "Sn": 412, "O": 222}, "rms_displacement_along_one_axis_at_298_K_Å": {"Pb": 0.06, "Mn": 0.055, "Sn": 0.057, "O": 0.079}, "rms_displacement_along_one_axis_at_0_K_Å": {"Pb": 0.027, "Mn": 0.034, "Sn": 0.03, "O": 0.055}, "rms_displacement_by_axis_at_298_K_Å": {"Pb": {"a": 0.071, "b": 0.06, "c": 0.047}, "Mn": {"a": 0.054, "b": 0.056, "c": 0.055}, "Sn": {"a": 0.062, "b": 0.061, "c": 0.047}, "O": {"a": 0.08, "b": 0.089, "c": 0.065}}}, "structure": {"cell": {"a": 6.503, "b": 6.615, "c": 6.215}, "sites": [["Pb", "2a", 0, 0, 0], ["Mn", "4l", 0, 0.5, 0.2541], ["Sn", "2d", 0, 0, 0.5], ["O", "4i", 0, 0.3263, 0], ["O", "4j", 0, 0.3183, 0.5], ["O", "8o", 0.2103, 0, 0.2603]], "relaxed_in": "r²SCAN+U (U = 1.7 eV on Mn)", "starting_structure": "a calculated one from the Open Quantum Materials Database"}, "ground_state": {"method": "r²SCAN+U", "program": "dft", "energy_above_hull_meV_per_atom": 97, "magnetic_order": "antiferromagnetic"}, "notes_on_the_results": {"notes": ["The optical frequencies at Γ are without the shift of the longitudinal modes, which takes none above the highest.", "The zone's boundary is listed only where a wave doubles the cell. The softest mode there has 79% of its kinetic energy on Pb and 10% on O, and moves the atoms mostly along a. Pb moves furthest.", "The spectrum has no gap wider than 6 cm⁻¹.", "The forces are those of its calculated antiferromagnetic order at 0 K."]}, "run_times": {"this_property": ["r²SCAN+U single point, 102 runs (spin-polarised): from 24 s (24 atoms, 240 k-points) to 5.6 min (48 atoms, 120 k-points) on 16 vCPUs, summing to 3.3 h.", "PBEsol+U single point, 7 runs (24 atoms, spin-polarised): from 11 s to 19 s (both of those: 16 k-points, light settings) on 4 vCPUs (Intel Xeon), summing to 96 s.", "PBEsol+U single point, 2 runs (24 atoms, spin-polarised): 8 s (140 k-points) and 24 s (128 k-points) on 16 vCPUs.", "PBEsol+U relaxation (24 atoms, 80 k-points, spin-polarised, 9 steps): 15 s on 16 vCPUs (AMD EPYC).", "PBEsol+U search for the lowest filling of the orbitals (24 atoms, 18 k-points, spin-polarised, light settings): 14 s on 4 vCPUs (Intel Xeon).", "PBEsol+U single point with band energies, 2 runs (24 atoms, 140 k-points, spin-polarised): 9 s (bands at 10 k-points) and 35 s (bands at 121 k-points) on 16 vCPUs.", "PBEsol+U DFPT permittivity and Born charges with their ground state (24 atoms, 140 k-points, further k-points of its own for the field's response, spin-polarised): 2.5 min on 16 vCPUs (Intel Xeon).", "phonopy, phonon spectrum and thermal properties from given force constants (12 atoms): 9 s on 4 vCPUs (Intel Xeon).", "phonopy, phonon density of states from given force constants (12 atoms): 4 s on 4 vCPUs (Intel Xeon).", "phonopy, phonon dispersion from given force constants (12 atoms): 1 s on 4 vCPUs (Intel Xeon).", "Together these used 54 vCPU-hours."]}}